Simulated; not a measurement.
{"material": "Fd-3m TiW(100) [bcc (100)] on P2₁3 CoSi(100)", "family": "joints between two conductors", "design": {"substrate": "CoSi", "film": "TiW", "fit": 1}, "method": "One abrupt interface between two stoichiometric slabs in vacuum, at 0 K, with the film strained to the substrate. Indices are on the axes of each space group's standard setting. Each crystal was relaxed beforehand in r²SCAN+rVV10 in VASP. The learned potential PET-MAD ranked its faces and endings, and with D3 chose the arrangement, and but for magnetic metals and some other magnets set the film's thinning and inner displacements and each slab's far face, which DFT holds as they are. r²SCAN+rVV10 in our DFT code (PAW, 480 eV, dipole correction) relaxed up to 6 Å on each side of the interface, and the same atoms of each slab alone, for up to three pairs of endings. The values are those of the pair with the highest work of separation less the cost of its two cuts, which is the potential's less what the bare slabs gain in DFT.", "check_against_measurements": {"summary": "The works were compared with published values for 30 pairs. The 6 pairs of solid elements, whose values rest on estimated surface energies, were 0.27 J/m² off (root mean square), but the 24 of a metal on a carbide, nitride or boride, mostly measured as liquid drops and then raised by 28% (the median by which the solid metals' calculated surface energies exceed their liquids' measured surface tensions), were 1.3 J/m² too high on average, and their differences hardly beat predicting none (1.15 against 1.26 J/m²). The work functions of 41 faces, nearly all of elements, were 0.31 eV off, and 0.11 eV too low on average. Works between other compounds, and the distance, are unchecked. About a fifth of the library was added after this comparison: most of its magnets, ordered alloys and semimetals, every crystal of over 24 atoms, and those with Pr, Nd or a noble gas.", "properties": {"work of separation": {"bar": "missed, with an error in a change of 1.18 J/m², against a bar of 0.45 and 1.44 for predicting no change", "least_change_taken_as_resolved": "1.45 J/m²"}, "contact potential": {"bar": "missed, with an error in a change of 0.41 eV, against a bar of 0.30 and 0.82 for predicting no change", "least_change_taken_as_resolved": "0.45 eV"}}}, "warnings": ["TiW is a small ordered cell, which stands for a crystal whose mixed atoms are usually disordered.", "Nothing tests how far the two crystals would react in time, or whether this interface could be grown. Other faces, endings or oxygen contents can give very different values."], "substrate": {"formula": "CoSi", "space_group": "P2_13", "lattice_lengths_A": [4.376, 4.376, 4.376], "face": "(100)", "cells_in_the_ending": 1, "outer_planes_before_relaxing": "CoSi, CoSi at 0.9 Å, CoSi at 2.2 Å", "on_the_relaxed_bare_face": "each element's outermost atom lies at a depth of 0.0 Å for Si and 0.0 Å for Co", "bare_work_function_eV": 4.6}, "film": {"formula": "TiW", "space_group": "Fd-3m", "lattice_lengths_A": [6.341, 6.341, 6.341], "face": "(100)", "cells_in_the_ending": 1, "outer_planes_before_relaxing": "TiW, TiW at 1.6 Å", "on_the_relaxed_bare_face": "each element's outermost atom lies at a depth of 0.0 Å for Ti and 0.2 Å for W", "note": "The lattice lengths are the unstrained crystal's, and the bare levels the strained film's.", "bare_work_function_eV": 4.01}, "fit": "1 cell of TiW(100) on 1 of CoSi(100), with [011] along [010], in 19.1 Å² and 40 atoms; the film is strained by −2.4% and −2.4% in the plane and +3.1% along its normal", "values": {"work_of_separation_J_per_m2": 4.73, "shortest_distance_across_A": 2.45, "contact_potential_eV": -0.59}, "standard_errors": {}, "definitions": {"work_of_separation_J_per_m2": "The energy to part the interface into two relaxed slabs, with the film still strained.", "shortest_distance_across_A": "The shortest distance between an atom of the substrate and one of the film.", "contact_potential_eV": "The film's work function less the substrate's, on the bare faces that join."}, "search": ["the learned potential PET-MAD, with D3's dispersion, relaxed 32 placings, and has a work of separation of 5.03 J/m² for this one", "CoSi ends, before relaxing and in one cell of its face, in CoSi, CoSi at 0.9 Å, CoSi at 2.2 Å", "TiW ends, before relaxing and in one cell of its face, in TiW, TiW at 1.6 Å", "TiW's indices are on its ordered cell's axes, and its (100) is the (100) face of its parent bcc"], "other_endings": [], "bonding": "shortest distance across 2.45 Å (W–Si, the film's atom first); contacts within 1.17 times their covalent radii and 0.7 Å of both atoms' shortest: W–Si 5.2 per nm² at 2.45 Å, Ti–Co 10.4 per nm² at 2.46–2.89 Å, Ti–Si 15.7 per nm² at 2.55–2.89 Å, W–Co 15.7 per nm² at 2.82–2.87 Å", "structure": {"cell_A": [[4.376, 0.0, 0.0], [0.0, 4.376, 0.0], [0.0, 0.0, 38.4]], "symbols": "Co Si Si Co Co Si Si Co Co Si Si Co Co Si Si Co Co Si Si Co Co Si Si Co Ti W Ti W Ti W Ti W Ti W Ti W Ti W Ti W", "substrate_atoms": 24, "positions_from_the_learned_potential_A": [[0.47, 1.76, 6.85], [2.67, 2.56, 6.78], [0.42, 3.94, 7.42], [2.64, 0.42, 7.66], [1.74, 2.65, 8.94], [3.97, 1.77, 8.92], [1.77, 0.41, 9.74], [3.92, 3.9, 9.82], [0.46, 1.72, 11.07], [2.6, 2.59, 11.11], [0.41, 3.97, 11.92], [2.64, 0.46, 11.97], [1.73, 2.64, 13.25], [3.97, 1.78, 13.29], [1.78, 0.41, 14.1], [3.93, 3.91, 14.15], [0.46, 1.73, 15.4], [2.6, 2.61, 15.46], [0.41, 3.97, 16.3], [2.64, 0.46, 16.31], [1.75, 2.68, 17.58], [3.99, 1.78, 17.59], [1.77, 0.59, 18.47], [3.95, 3.88, 18.57], [1.77, 1.26, 31.62], [3.95, 3.46, 31.36], [1.76, 3.45, 29.96], [3.95, 1.27, 29.95], [3.95, 3.46, 28.34], [1.76, 1.27, 28.31], [3.95, 1.27, 26.7], [1.76, 3.45, 26.7], [1.77, 1.26, 25.07], [3.95, 3.45, 25.08], [1.77, 3.45, 23.43], [3.96, 1.26, 23.45], [3.96, 3.46, 21.81], [1.77, 1.23, 21.83], [3.97, 1.37, 20.16], [1.77, 3.38, 20.32]], "relaxed_positions_A": [[0.47, 1.76, 6.85], [2.67, 2.56, 6.78], [0.42, 3.94, 7.42], [2.64, 0.42, 7.66], [1.74, 2.65, 8.94], [3.97, 1.77, 8.92], [1.77, 0.41, 9.74], [3.92, 3.9, 9.82], [0.46, 1.72, 11.07], [2.6, 2.59, 11.11], [0.41, 3.97, 11.92], [2.64, 0.46, 11.97], [1.73, 2.64, 13.25], [3.97, 1.78, 13.29], [1.78, 0.41, 14.1], [3.92, 3.92, 14.16], [0.46, 1.73, 15.43], [2.6, 2.6, 15.48], [0.41, 3.96, 16.31], [2.64, 0.45, 16.33], [1.73, 2.67, 17.63], [3.97, 1.77, 17.61], [1.75, 0.57, 18.49], [3.93, 3.88, 18.6], [1.77, 1.29, 31.66], [3.95, 3.49, 31.4], [1.77, 3.49, 30.0], [3.95, 1.3, 29.99], [3.96, 3.49, 28.39], [1.77, 1.3, 28.35], [3.96, 1.3, 26.74], [1.77, 3.49, 26.74], [1.77, 1.29, 25.11], [3.96, 3.49, 25.12], [1.77, 3.47, 23.44], [3.96, 1.3, 23.48], [3.95, 3.51, 21.83], [1.77, 1.26, 21.87], [3.96, 1.43, 20.14], [1.76, 3.38, 20.37]], "largest_force_eV_per_A": 0.027}, "run_times": ["structure search with the learned potential PET-MAD and D3 (40 atoms): 80 s on 16 vCPUs (Intel Xeon).", "r²SCAN+rVV10 relaxation of a slab in our DFT code, 3 runs (16 to 40 atoms): 44 to 69 s each on 16 vCPUs (AMD EPYC, Intel Xeon).", "r²SCAN+rVV10 single point of a slab in our DFT code, 3 runs (16 to 40 atoms): 24 to 81 s each on 16 vCPUs (AMD EPYC, Intel Xeon)."]}